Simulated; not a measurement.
{"material": "amorphous SiO₂/largely crystalline HfO₂ with an oxide layer of 50% Dy and 50% Pr", "family": "dipole layers between amorphous silica and largely crystalline hafnia", "design": {"dopant": "Pr", "codopant": "Dy", "share": 50}, "added_cations_1e14_per_cm2": {"Dy": 3.63, "Pr": 3.63}, "method": "Learned potentials made this structure. NEP89 quenched the two films, and PET-MAD relaxed them, and then, with every mass set to 25 u, melted the middle of the stack at 5000 K, held it at 3200 K for 4.5 ps, cooled it to 1400 K in 9 ps and then to 100 K, and relaxed it. r²SCAN in our DFT code at 500 eV (PAW, Γ point, dipole correction) then relaxed it for up to 12 steps, towards 0.12 eV/Å. Atoms tagged 0 stayed where the potentials put them, and those tagged 2 moved as one body. The undoped stacks' and crystalline oxides' values were calculated beforehand in our DFT code, with the same PAW files. A threshold shift is the vacuum step of a blank, which is the same stack with a layer of HfO₂, less this stack's. The learned potential is poor for open 4f shells, so it melted Y in place of Dy, and only the DFT relaxation tells the two apart. There Dy is trivalent, with its 4f electrons held in the core, so their levels are left out of the gap. The learned potential is poor for open 4f shells, so it melted La in place of Pr, and only the DFT relaxation tells the two apart. There Pr is trivalent, with its 4f electrons held in the core, so their levels are left out of the gap.", "check_against_measurements": "This method missed its check: for six elements, differences between mean shifts were 0.32 V off, where 0.25 was allowed and predicting no change gives 0.44. That supports a large change's direction, and not its size. The other quantities are unchecked. Measured with Dy alone, in other stacks: about −0.25 V from a 1 nm cap, of which an unknown share reached the interface (Van Elshocht et al., Journal of Vacuum Science and Technology B 27, 209, 2009). No measured shift was compared for Pr.", "limits": "There is no silicon channel, gate metal or fixed charge, and the layer was put at the interface by hand. The potentials have no explicit long-range electrostatics. PET-MAD's energies favour large dipoles more than r²SCAN's do, so it probably exaggerates differences between layers. The slab's free faces can set its gap. The melt's height is fixed by an assumed volume for each oxide, which the added thickness mostly repeats.", "note": "This is one small glass. Its step scatters from glass to glass by 0.6 to 1.2 V, depending on the layer, so only the mean of many is a prediction. A state's shares are as our DFT code divides it among the atoms, and another division would give other shares.", "caution": "Some of these results are doubtful; see the notes after them.", "zero_of_the_shifts": "The blank only adds HfO₂ to HfO₂, which should shift nothing, yet its vacuum step lies 0.26 ± 0.05 V from that of the stack with no layer, for an unknown cause. So the zero of these shifts is unsure by about that much, and those from the blank were mostly more negative than the measured ones.", "threshold_shift_of_all_cells_V": {"mean": -0.549, "standard_error": 0.068, "cells": 128, "mean_from_the_stack_with_no_layer": -0.284}, "r2SCAN": {"vacuum_step_hafnia_less_silica_eV": -0.616, "slab_gap_eV": 4.306, "highest_filled_state_shares": {"O": 0.95, "Si": 0.0, "Hf": 0.04, "Dy": 0.0, "Pr": 0.0}, "lowest_empty_state_shares": {"O": 0.56, "Si": 0.07, "Hf": 0.09, "Dy": 0.03, "Pr": 0.24}, "threshold_shift_V": -0.992, "largest_force_left_eV_per_angstrom": 0.616, "dopants": {"Dy": {"effective_coordination_number": 6.17, "oxygen_bond_angstrom": 2.288, "share_of_its_oxygens_on_Si": 0.25, "share_of_its_oxygens_on_Hf": 0.75}, "Pr": {"effective_coordination_number": 5.04, "oxygen_bond_angstrom": 2.42, "share_of_its_oxygens_on_Si": 0.47, "share_of_its_oxygens_on_Hf": 0.53}}, "Si_O_Si_bridges": 42, "oxygens_on_one_Si": 12, "O_O_bonds": 0}, "structure_from_the_learned_potentials": {"cell_angstrom": [10.5, 10.5, 29.0], "elements": "O O O Si O Si O Si O O O Si Si O Si O Si O O Si O O O Si Si O O O Si Si O Si O Si O Si O Si O Si O O Si O Si O O O O Si O O O O O O O O O O Si O Si O Si O O O O O Si O Hf Hf O Hf O O O O O O Hf O Hf Hf O Hf O Hf O O O O O Hf Hf Hf O O Hf O Hf O O O O Hf Hf O O O Hf O O O Hf O O Hf O O O Hf O O O O O O Hf O Hf O O O Hf O O Hf O O Hf O O Dy O Pr O O O O Pr O O Dy O O Pr Dy O Dy O Pr", "tags": "11101001101000111110100100000011100101010110010010110101001111001000111022211212212212111122111211121212112121212212112221222121211121221212122111111111111111111111", "positions_angstrom": [[2.569, 5.903, 9.899], [3.742, 1.816, 11.93], [4.614, 0.401, 9.812], [3.048, 6.274, 8.395], [5.781, 5.755, 9.829], [3.704, 4.766, 5.93], [3.866, 1.414, 7.44], [4.546, 0.459, 11.451], [9.515, 7.387, 11.746], [5.513, 8.206, 5.315], [3.068, 6.688, 15.516], [8.765, 9.824, 6.248], [5.03, 0.634, 8.257], [2.208, 0.648, 5.492], [2.052, 9.476, 11.732], [5.952, 0.313, 12.238], [5.676, 7.219, 8.989], [6.999, 5.044, 12.282], [8.301, 1.58, 9.801], [8.962, 6.721, 6.439], [1.97, 2.464, 18.263], [8.94, 5.704, 7.719], [10.147, 10.12, 5.404], [2.249, 4.955, 11.133], [7.987, 1.631, 8.235], [7.657, 6.452, 5.469], [0.04, 3.918, 8.876], [5.44, 9.821, 7.366], [5.764, 9.775, 5.759], [8.961, 4.293, 8.516], [3.656, 9.68, 11.991], [6.532, 3.453, 12.669], [1.194, 1.495, 8.904], [3.611, 1.467, 5.84], [2.461, 5.691, 5.327], [4.346, 6.117, 16.318], [8.666, 0.412, 7.438], [9.353, 0.799, 10.708], [1.766, 6.825, 7.574], [0.978, 10.368, 9.024], [6.324, 6.992, 7.513], [8.127, 4.532, 9.866], [3.7, 3.146, 12.854], [6.371, 1.542, 8.308], [6.106, 6.777, 5.907], [10.02, 10.172, 9.747], [8.414, 3.063, 7.586], [5.112, 5.533, 5.504], [0.058, 6.738, 14.135], [1.471, 6.856, 5.965], [6.385, 8.282, 9.925], [1.946, 9.655, 10.094], [4.819, 0.511, 5.164], [3.498, 4.604, 12.107], [8.879, 8.308, 6.844], [6.126, 3.248, 11.052], [3.632, 4.993, 7.551], [3.628, 3.132, 5.518], [1.056, 5.506, 12.123], [10.376, 2.073, 11.054], [0.326, 7.003, 12.541], [5.66, 7.149, 16.177], [1.202, 9.896, 5.91], [1.726, 8.403, 5.43], [6.722, 4.729, 10.642], [1.096, 9.805, 7.514], [4.09, 7.516, 8.594], [7.354, 10.024, 5.431], [8.845, 0.194, 12.088], [1.914, 3.485, 10.567], [0.733, 2.759, 9.796], [10.402, 6.494, 5.697], [4.214, 9.418, 23.402], [9.471, 9.413, 23.415], [5.361, 0.665, 23.836], [3.169, 9.416, 19.703], [4.591, 2.186, 17.941], [0.435, 2.413, 22.018], [5.179, 0.475, 15.378], [5.686, 5.916, 22.018], [5.357, 4.167, 23.832], [4.363, 7.705, 19.987], [4.21, 5.914, 23.402], [8.217, 2.413, 21.832], [8.67, 2.829, 16.112], [1.552, 0.665, 22.3], [7.135, 4.152, 20.074], [0.512, 7.638, 18.591], [4.426, 0.624, 19.94], [8.441, 5.893, 19.699], [0.438, 9.414, 22.019], [8.212, 5.916, 21.831], [7.503, 4.432, 16.187], [1.744, 5.984, 18.374], [9.851, 2.606, 17.735], [1.547, 7.663, 22.296], [6.762, 0.472, 14.165], [3.309, 2.397, 19.739], [7.06, 7.702, 20.176], [2.921, 0.669, 23.775], [5.854, 0.62, 18.488], [0.114, 7.659, 23.83], [3.207, 5.904, 19.746], [5.356, 7.665, 23.833], [4.329, 4.184, 19.678], [7.066, 0.697, 20.139], [8.175, 0.665, 23.793], [5.782, 7.761, 18.536], [4.211, 2.414, 23.404], [1.872, 0.563, 20.077], [2.96, 5.911, 21.813], [9.64, 4.195, 19.729], [1.548, 4.163, 22.297], [2.966, 9.425, 21.815], [9.566, 0.722, 19.704], [5.692, 9.418, 22.023], [8.501, 2.439, 19.653], [2.016, 0.664, 16.094], [2.917, 4.166, 23.771], [9.469, 2.41, 23.414], [0.432, 5.912, 22.014], [9.592, 7.616, 20.028], [8.172, 7.665, 23.788], [6.802, 4.165, 22.314], [0.114, 4.162, 23.832], [9.726, 6.098, 17.836], [2.964, 2.412, 21.814], [7.559, 2.471, 13.393], [2.918, 7.667, 23.765], [9.828, 9.211, 18.039], [8.517, 9.436, 19.669], [2.538, 3.102, 13.999], [9.466, 5.911, 23.413], [7.075, 9.402, 18.193], [8.171, 4.164, 23.788], [8.221, 9.422, 21.832], [0.747, 4.181, 18.359], [0.118, 0.662, 23.835], [1.81, 7.735, 20.213], [6.806, 0.666, 22.317], [4.563, 9.46, 17.989], [5.691, 2.415, 22.024], [6.801, 7.666, 22.314], [7.091, 6.163, 18.174], [10.047, 3.467, 14.852], [5.903, 4.108, 18.047], [7.27, 9.099, 14.064], [3.451, 9.425, 15.871], [7.252, 2.213, 17.99], [8.493, 1.03, 15.275], [4.555, 4.509, 16.202], [1.604, 7.989, 12.222], [10.383, 1.483, 13.602], [4.344, 6.255, 17.996], [5.162, 3.308, 13.553], [0.687, 0.556, 18.086], [1.97, 9.1, 18.03], [1.578, 4.17, 16.493], [8.045, 6.556, 16.035], [3.122, 2.61, 16.233], [1.844, 4.153, 20.166], [1.416, 5.096, 14.642], [1.249, 0.031, 12.631], [7.595, 8.579, 11.845]]}, "structure_after_r2SCAN": {"cell_angstrom": [10.5, 10.5, 29.0], "elements": "O O O Si O Si O Si O O O Si Si O Si O Si O O Si O O O Si Si O O O Si Si O Si O Si O Si O Si O Si O O Si O Si O O O O Si O O O O O O O O O O Si O Si O Si O O O O O Si O Hf Hf O Hf O O O O O O Hf O Hf Hf O Hf O Hf O O O O O Hf Hf Hf O O Hf O Hf O O O O Hf Hf O O O Hf O O O Hf O O Hf O O O Hf O O O O O O Hf O Hf O O O Hf O O Hf O O Hf O O Dy O Pr O O O O Pr O O Dy O O Pr Dy O Dy O Pr", "tags": "11101001101000111110100100000011100101010110010010110101001111001000111022211212212212111122111211121212112121212212112221222121211121221212122111111111111111111111", "positions_angstrom": [[2.515, 5.979, 9.857], [3.864, 1.7, 11.811], [4.687, 0.307, 9.791], [3.048, 6.274, 8.395], [5.786, 5.72, 9.814], [3.704, 4.766, 5.93], [3.866, 1.414, 7.44], [4.702, 0.334, 11.422], [9.699, 7.205, 11.114], [5.513, 8.206, 5.315], [3.261, 7.062, 15.029], [8.765, 9.824, 6.248], [5.03, 0.634, 8.257], [2.208, 0.648, 5.492], [2.188, 9.312, 11.513], [6.104, 0.203, 12.2], [5.668, 7.192, 8.988], [7.012, 5.112, 12.29], [8.414, 1.615, 9.776], [8.962, 6.721, 6.439], [2.342, 2.601, 17.627], [8.94, 5.704, 7.719], [10.147, 10.12, 5.404], [2.358, 4.874, 10.964], [7.987, 1.631, 8.235], [7.657, 6.452, 5.469], [0.04, 3.918, 8.876], [5.44, 9.821, 7.366], [5.764, 9.775, 5.759], [8.961, 4.293, 8.516], [3.755, 9.581, 11.949], [6.587, 3.534, 12.738], [1.177, 1.48, 8.829], [3.611, 1.467, 5.84], [2.461, 5.691, 5.327], [4.6, 6.402, 15.683], [8.666, 0.412, 7.438], [9.466, 0.924, 10.764], [1.766, 6.825, 7.574], [1.002, 10.361, 9.01], [6.324, 6.992, 7.513], [8.144, 4.54, 9.876], [3.826, 3.137, 12.538], [6.371, 1.542, 8.308], [6.106, 6.777, 5.907], [10.099, 10.194, 9.867], [8.414, 3.063, 7.586], [5.112, 5.533, 5.504], [-0.032, 6.832, 13.69], [1.471, 6.856, 5.965], [6.353, 8.257, 9.932], [2.114, 9.608, 9.897], [4.819, 0.511, 5.164], [3.728, 4.589, 11.778], [8.879, 8.308, 6.844], [6.229, 3.233, 11.12], [3.632, 4.993, 7.551], [3.628, 3.132, 5.518], [1.118, 5.35, 11.922], [10.533, 2.144, 11.056], [0.392, 6.918, 12.112], [5.869, 7.441, 15.446], [1.202, 9.896, 5.91], [1.726, 8.403, 5.43], [6.748, 4.737, 10.66], [1.096, 9.805, 7.514], [4.09, 7.516, 8.594], [7.354, 10.024, 5.431], [8.869, 0.345, 12.104], [2.12, 3.425, 10.313], [0.799, 2.764, 9.72], [10.402, 6.494, 5.697], [4.611, 9.611, 22.703], [9.868, 9.606, 22.715], [5.758, 0.858, 23.137], [3.546, 9.605, 19.024], [4.971, 2.431, 17.241], [0.832, 2.606, 21.319], [5.955, 0.477, 15.284], [6.084, 6.11, 21.318], [5.754, 4.361, 23.132], [4.743, 7.892, 19.371], [4.607, 6.107, 22.702], [8.614, 2.606, 21.132], [8.872, 3.039, 15.415], [1.949, 0.858, 21.601], [7.491, 4.345, 19.343], [0.863, 7.828, 17.902], [4.804, 0.812, 19.162], [8.808, 6.099, 18.989], [0.835, 9.608, 21.32], [8.609, 6.11, 21.132], [7.756, 4.668, 15.494], [2.07, 6.147, 17.736], [10.162, 2.826, 17.085], [1.944, 7.857, 21.597], [7.405, 0.345, 13.93], [3.729, 2.583, 19.056], [7.457, 7.9, 19.502], [3.318, 0.863, 23.076], [6.219, 0.793, 17.63], [0.511, 7.852, 23.13], [3.568, 6.107, 19.063], [5.754, 7.858, 23.134], [4.687, 4.395, 18.966], [7.447, 0.898, 19.374], [8.572, 0.858, 23.094], [6.155, 7.959, 17.913], [4.609, 2.607, 22.705], [2.24, 0.724, 19.405], [3.357, 6.104, 21.114], [9.99, 4.404, 19.108], [1.945, 4.356, 21.598], [3.363, 9.619, 21.115], [9.945, 0.929, 19.04], [6.089, 9.611, 21.324], [8.834, 2.629, 18.936], [2.314, 0.879, 15.325], [3.314, 4.359, 23.071], [9.866, 2.604, 22.715], [0.829, 6.105, 21.315], [9.973, 7.805, 19.342], [8.569, 7.858, 23.088], [7.199, 4.358, 21.614], [0.511, 4.355, 23.133], [10.077, 6.309, 17.143], [3.362, 2.606, 21.114], [7.604, 2.608, 13.548], [3.315, 7.86, 23.066], [10.196, 9.418, 17.376], [8.878, 9.645, 18.975], [2.54, 3.197, 13.523], [9.863, 6.104, 22.714], [7.457, 9.55, 17.496], [8.568, 4.357, 23.088], [8.618, 9.616, 21.132], [1.075, 4.332, 17.794], [0.515, 0.855, 23.135], [2.181, 7.948, 19.504], [7.204, 0.859, 21.618], [4.905, 9.582, 17.362], [6.088, 2.608, 21.324], [7.199, 7.859, 21.615], [7.422, 6.382, 17.488], [10.342, 3.693, 14.299], [6.262, 4.356, 17.337], [7.811, 8.896, 13.764], [3.815, 9.473, 15.326], [7.595, 2.437, 17.238], [9.123, 1.041, 14.874], [4.779, 4.806, 15.535], [1.758, 7.784, 11.865], [11.185, 1.473, 13.659], [4.692, 6.5, 17.349], [5.15, 3.259, 13.476], [1.016, 0.757, 17.476], [2.34, 9.307, 17.301], [1.962, 4.306, 15.954], [8.327, 6.884, 15.288], [3.502, 2.857, 15.658], [2.227, 4.321, 19.503], [1.45, 5.249, 14.234], [1.236, -0.222, 12.324], [7.992, 8.661, 11.459]]}, "notes_on_the_results": {"known_limit": "Where our DFT code holds a lanthanide's 4f shell in the core, it uses pslibrary's PAW files with an added f projector. That projector was set by agreement with VASP, so a repeat in VASP isn't wholly independent. "}, "run_times": ["melt and quench of 2 cells with the learned potential PET-MAD, 64 runs (164 atoms): 3,172 to 6,674 s each on 4 vCPUs (AMD EPYC, Intel Xeon).", "r²SCAN relaxation in our DFT code, 128 runs (164 atoms): 151 to 1,107 s each on 16 vCPUs (AMD EPYC, Intel Xeon).", "HSE06 single point in our DFT code, 4 runs (164 atoms): 592 to 872 s each on 16 vCPUs (AMD EPYC, Intel Xeon)."]}